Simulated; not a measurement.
{"formula": "ScPu2Br6", "space_group": "C2/m", "property": "band gap", "method": {"name": "HSE06, without phonons or spin–orbit coupling", "program": "dft", "known_error": "We have no test on such magnets, and in our tests on four magnetic dioxides of actinides HSE06 missed the measured gap by 0.3 eV on average."}, "notes": ["The least direct gap is taken within one spin.", "Spin–orbit coupling, which is left out, splits the 5f bands of plutonium, and may change this gap markedly.", "HSE06's band edges were sought on its k-mesh, at points where the ground state's bands lie at or near their edges, and where its own levels pointed to a narrower gap. So a place that symmetry doesn't fix is usually taken from those bands, and is only rough.", "HSE06 with spin–orbit coupling isn't set up here for magnets.", "Coordinates of k are in the reciprocal axes of the conventional cell.", "The remaining notes are on the crystal's structure and ground state.", "A partly filled 5f shell has several states in r²SCAN, and a calculation can end in one that is up to 0.1 eV per atom above the lowest, with another gap and another ranking of the magnetic orders.", "r²SCAN puts the filled 5f levels of plutonium too high and the empty ones too low, so the real gap may be much wider than r²SCAN's, as it was by 1.5 to 2 eV in our tests of three dioxides.", "The ground state's two gaps alone don't show whether spin–orbit coupling has inverted the bands.", "r²SCAN+rVV10 can choose the wrong magnetic order, or give one to a crystal that really has none."], "caution": "The crystal's structure or ground state is in some doubt; see the notes after the results.", "values": {"band_gap_eV": 0.87, "gap_type": "indirect, but nearly direct", "valence_top_at": "near k = (1, 0.22, −0.5)", "conduction_bottom_at": "near k = (0.33, 0.33, 0.33)", "least_direct_gap_eV": 0.89, "least_direct_gap_at": "near k = (1, 0.33, 0)", "band_gap_with_spin_orbit_eV": null}, "structure": {"cell": {"a": 15.419, "b": 3.852, "c": 9.602, "beta": 107.79}, "sites": [["Sc", "2a", 0, 0, 0], ["Pu", "4i", 0.3224, 0, 0.6463], ["Br", "4i", 0.0215, 0, 0.2916], ["Br", "4i", 0.3202, 0, 0.337], ["Br", "4i", 0.3703, 0, 0.9754]], "relaxed_in": "r²SCAN+rVV10", "starting_structure": "a calculated one from the Alexandria database"}, "ground_state": {"method": "r²SCAN+rVV10", "program": "dft", "energy_above_hull_meV_per_atom": 42, "band_gap_eV": 0.11, "band_gap_with_spin_orbit_eV": 0.09, "magnetic_order": "ferromagnetic"}, "notes_on_the_results": {"notes": ["Both edges belong to the majority spin.", "The remaining notes are on the crystal's structure and ground state.", "The ground state's moments on plutonium are the spins alone, without the orbital moments that spin–orbit coupling brings. The real moments on plutonium, and their order, may be quite different, or they may vanish."]}, "run_times": {"this_property": ["HSE06 single point with band energies, 3 runs (9 atoms, 36 k-points, spin-polarised): from 8.6 min (bands at 7 k-points) to 11 min (bands at 8 k-points) on 16 vCPUs, summing to 30 min.", "PBEsol+U single point, 2 runs (9 atoms, 10 k-points, spin-polarised): 16 to 40 s each on 4 vCPUs (Intel Xeon).", "PBEsol+U search for the lowest filling of the orbitals (9 atoms, 10 k-points, spin-polarised, light settings): 57 s on 4 vCPUs (Intel Xeon).", "Together these used 8.2 vCPU-hours."]}}